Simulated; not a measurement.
{"reaction": "[MoO(OH)₃(H₂O)] + Cl⁻ + H⁺ ⇌ [MoOCl(OH)₂(H₂O)₂]", "what": "Exchange of hydroxide, oxide or water for Cl⁻, and a proton, to give Mo(V) with 1 × chloride, at a net charge of 0", "ligand": {"name": "chloride", "as_a_neutral_molecule": "HCl", "SMILES_without_its_movable_protons,_and_with_its_donors_numbered": "[Cl-:1]"}, "about": "An equilibrium in water at 25 °C and infinite dilution, of the sort that decides what wet etches, cleans and polishes dissolve and keep in solution. A complex here has one central atom, and is given in its lowest form found, with whatever number of bound waters that has. Ions and ligands are crossed to fill series, so many of these species would really precipitate, polymerise or react further, or form too slowly to be seen, and none of that is considered.", "series": ["Exchange of hydroxide, oxide or water for Cl⁻, and a proton, to give M(V) with 1 × chloride, at a net charge of 0", "Exchange of hydroxide, oxide or water for L, with a charge of −1, and a proton, to give Mo(V) with 1 × L, at a net charge of 0", "Exchange of hydroxide, oxide or water for Cl⁻, and a proton, to give Mo(V) with n × chloride, at a net charge of 0", "Exchange of hydroxide, oxide or water for Cl⁻, and a proton, to give Mo(V) with 1 × chloride, at a net charge of q"], "method": {"solvent": "There are two models of the water, both inside a continuum. The fuller one gives each solute 12 explicit outer waters, beyond any that are bound to its centre. The other has no outer waters. The continuum has no hydrogen bonds, and hydrates small or highly charged ions too weakly, so without outer waters a reaction that neutralises charge is often too favourable by many powers of ten.", "structures": "The learned potential OrbMol-v2, with a cheap continuum and corrections from DFT, searched the number of bound waters, the donors, the protons' places, the shape and the conformation. The lowest forms were then relaxed in B3LYP-D4 by PySCF, in C-PCM water with SMD's radii, with def2-SVP on H to F, def2-TZVP on heavier atoms (less the main groups' f functions), and diffuse functions on N, chalcogens and halogens. They were ranked by their free energy in ωB97M-V, the main method, less 8 kJ/mol for each bound water, which is our estimate of its gain from outer waters. The lowest was given outer waters, as were any close second and any likely form with one or two more bound waters, which may last only among outer ones. The lowest of those was then taken, by that method and the potential's vibrations, or by DFT's own where those were in doubt. It's used in every method. The model with no outer waters uses the form from which that cluster was begun, which needn't be its own lowest. Except under its clusters, a species is described below as it is with no outer waters.", "outer_waters": "The learned potential searched about 250 arrangements of the outer waters on that form, and B3LYP-D4 relaxed the whole of the likeliest cluster in which the solute keeps its protons and ligands. Its vibrations are from one-sided differences of DFT's forces, less the potential's estimate of their anharmonic error. A solute X has the chemical potential of X(H₂O)₁₂, less that of (H₂O)₁₂ at a twelfth of the liquid's concentration. One minimum so stands for the liquid's many arrangements. Bound waters may come off as it relaxes, which leaves more than 12 outer ones, and those further ones are subtracted at water's own chemical potential. The solute's conformation isn't searched again among the waters, so it may keep an inner hydrogen bond that they would really open. A free ligand, or an ion with only water's ligands, usually has the mean of two or three independent searches. Any CCSD(T) value with outer waters is ωB97M-V's, plus what CCSD(T) changes in the reaction without them, in which each proton is for this counted as H₃O⁺ less H₂O. There is none if a species has another form among the waters.", "free_energies": "All methods share the terms for nuclear motion: a rigid rotor with B3LYP-D4's unscaled harmonic vibrations, from differences of its forces, with Grimme's free-rotor entropy for modes under about 100 cm⁻¹. Small imaginary wavenumbers, which waters' nearly free turns often give, count as real. The terms include the spin's multiplicity and the symmetry number, which for a complex and its clusters is that of its donors on the nearest ideal polyhedron, halved if it's chiral and its ligand isn't. A linear complex has the whole molecule's, if that is larger. Other forms, conformers and orbital degeneracy aren't counted. Solutes are at 1 mol/L, and water is the pure liquid.", "stand_ins": "So it searched again, with a closed-shell element standing in for the centre, for the outer waters of [MoO(OH)₃(H₂O)], and for the outer waters of [MoOCl(OH)₂(H₂O)₂]. DFT relaxed both results with the real element, and the second was taken if it was clearly lower or a new form.", "energies": "Final energies are single points by PySCF, in the def2-TZVPD basis with density fitting, in SMD's continuum of water at 25 °C, with SMD18's radii for Br and I and at least 2 Å for each metal. Elements past Kr have def2's scalar-relativistic core potentials, and there is no other relativity, no spin–orbit coupling and no counterpoise correction. The second continuum is C-PCM, with 1.2 times the van der Waals radii (1.32 Å for H, and at least 2.4 Å for metals) and no surface tensions. The values in a vacuum are on the same structures. There most ions with two or more negative charges don't bind their last electrons, which only the basis holds in. Open shells are unrestricted. Several fillings of the centre's open shell were tried where its levels lie close.", "water": "With outer waters, a water molecule's chemical potential is the step from (H₂O)₁₂ to (H₂O)₁₃, by the means of about 16 searches of each. Without them, it's that of one molecule in the continuum, at 55.34 mol/L.", "protons": "With outer waters, the proton's chemical potential is calculated, as the step from (H₂O)₁₂ to H⁺(H₂O)₁₂. Without them it isn't calculated: its hydration free energy is −1112.5 kJ/mol, which Tissandier and colleagues derived from measurements (as given by Kelly, Cramer and Truhlar, J. Phys. Chem. B 111, 408).", "properties": "Charges, spins and Wiberg's bond orders are of ωB97M-V's orbitals in SMD, in intrinsic atomic orbitals that are built on the free atoms' Hartree–Fock orbitals. The frontier levels are that calculation's too, where the lowest empty one is often a diffuse state, and the dipole is about the centre of mass.", "tests": "Of 464 species that were searched again with twice the starts, 13 came out over 14 kJ/mol lower with outer waters, which is 2.5 powers of ten in a constant, and 13 as much higher. The largest fall was 25 kJ/mol. Of 925 searches of outer waters on ions that had several, 1 ended over 25 kJ/mol above their middle one, or the lower of two. Such a stray is left out, but wouldn't be noticed in a complex with a ligand, which nearly always has only one. In 189 reactions with no outer waters, ωB97M-V/def2-QZVPPD was 2.9 kJ/mol from the main method on average (4.2% of their free energies' mean size). In 189 reactions with no outer waters, ωB97M-V by Psi4 was 0.9 kJ/mol from the main method on average (1.3% of their free energies' mean size).", "runs": "The runs below include those on rival forms, whose warnings needn't apply to the forms that are used."}, "results": [{"model": "with 12 outer waters", "equation": "[MoO(OH)₃(H₂O)] + Cl⁻ + H⁺ ⇌ [MoOCl(OH)₂(H₂O)₂]", "known_error": "We found too few measured constants of this sort to check it. As a rough guide, this is the check of our binding constants. Against 553 binding constants that were measured, or follow from measured constants, ωB97M-V's values with 12 outer waters were 2.5 powers of ten off on average (50% of their mean size), with a mean error of +1.8.", "scatter": "Independent searches of one solute's outer waters scatter by about 6 kJ/mol, which here is a standard deviation of about 1.4 in the value.", "log₁₀ K of exchange": {"ωB97M-V": 1.8, "PBE0-D3(BJ)": -0.8, "r²SCAN-D4": -0.6}, "agreement": "The 3 methods differ in sign, and span 2.6, or 144% of ωB97M-V's value. They share the structures and the model of the water, whose errors aren't in that spread."}, {"model": "with no outer waters", "equation": "[MoO(OH)₃(H₂O)] + Cl⁻ + H⁺ ⇌ [MoOCl(OH)₂(H₂O)₂]", "known_error": "We found too few measured constants of this sort to check it. As a rough guide, this is the check of our binding constants. Against 553 binding constants that were measured, or follow from measured constants, ωB97M-V's values with no outer waters were 9.3 powers of ten off on average (185% of their mean size), with a mean error of +9.3.", "log₁₀ K of exchange": {"ωB97M-V": 6.8, "PBE0-D3(BJ)": 9.2, "r²SCAN-D4": 8.8, "LC-ωPBE-D3(BJ)": 9.5}, "agreement": "The 4 methods agree in sign, and span 2.7, or 40% of ωB97M-V's value. They share the structures and the model of the water, whose errors aren't in that spread.", "in_another_continuum": {"ωB97M-V in C-PCM": 4.5}}], "free_energy's_parts_kJ_per_mol": {"ωB97M-V energy in a vacuum": -1466.8, "ωB97M-V SMD solvation": 249.8, "the protons' cited hydration": 1112.5, "B3LYP-D4 nuclear motion, with spin and symmetry": 65.9, "total with no outer waters": -38.6, "ωB97M-V change to the model with outer waters": 28.5, "total with 12 outer waters": -10.0}, "species": [{"species": "[MoO(OH)₃(H₂O)]", "spin": "doublet", "spins_tried": ["doublet"], "ωB97M-V_⟨S²⟩": 0.755, "coordination_number": 5, "shape": "distorted trigonal bipyramidal", "opposite_each_other": ["H₂O and OH"], "bonds_to_the_centre": [{"donor": "O", "B3LYP-D4_lengths_Å": [1.694], "ωB97M-V_bond_orders": [1.79]}, {"donor": "OH", "B3LYP-D4_lengths_Å": [1.934, 1.94, 1.941], "ωB97M-V_bond_orders": [0.76, 0.72, 0.72]}, {"donor": "H₂O", "B3LYP-D4_lengths_Å": [2.186], "ωB97M-V_bond_orders": [0.29]}], "ωB97M-V_charges_e": {"Mo": 1.84, "OH, on average": -0.47, "O": -0.63, "H₂O": 0.2}, "ωB97M-V_spin_on_the_centre": 0.99, "most_positive_proton": {"on": "O", "ωB97M-V_charge_e": 0.447, "B3LYP-D4_bond_length_Å": 0.973}, "ωB97M-V_levels_eV": {"highest filled": -9.042, "lowest empty": 0.038}, "ωB97M-V_dipole_D": 5.9, "ωB97M-V_SMD_solvation_energy_kJ_per_mol": -112.2, "B3LYP-D4_zero_point_energy_kJ_per_mol": 178.0, "symmetry_number": 1, "searched": {"relaxations by the learned potential": 264, "constitutions ranked by DFT": 15, "forms that DFT began to relax": 6}, "other_forms": [{"form": "[MoO(OH)₃(H₂O)₂]", "spin": "doublet", "shape": "octahedral", "donors": {"O": 1, "OH": 3, "H₂O": 2}, "free_energy_above_it_with_no_outer_waters_kJ_per_mol": {"ωB97M-V": 12.3, "PBE0-D3(BJ)": 17.5, "r²SCAN-D4": 11.6, "LC-ωPBE-D3(BJ)": 15.5}}], "forms_compared_with_outer_waters": {"about": "Each is from its own search, and as DFT left it. Their free energies are by ωB97M-V and the learned potential's vibrations, and are unsure by about 10 kJ/mol. ", "forms": [{"form": "[MoO(OH)₃(H₂O)]", "spin": "doublet", "shape": "trigonal bipyramidal", "donors": {"OH": 3, "O": 1, "H₂O": 1}, "free_energy_kJ_per_mol": 0}, {"form": "[MoO(OH)₃(H₂O)₂]", "spin": "doublet", "shape": "octahedral", "donors": {"O": 1, "OH": 3, "H₂O": 2}, "free_energy_kJ_per_mol": 7}]}, "its_clusters_with_outer_waters": [{"hydrogen_bonds_given_to_the_outer_waters": 5, "hydrogen_bonds_taken_from_them": 6, "ωB97M-V_charge_on_them_e": 0.0, "B3LYP-D4_bonds_to_the_centre_Å": {"O": [1.686], "OH": [1.956, 1.964, 1.967], "H₂O": [2.107]}, "ωB97M-V_chemical_potential_less_that_with_no_outer_waters_kJ_per_mol": -11.5}, {"hydrogen_bonds_given_to_the_outer_waters": 5, "hydrogen_bonds_taken_from_them": 5, "ωB97M-V_charge_on_them_e": 0.06, "B3LYP-D4_bonds_to_the_centre_Å": {"O": [1.688], "OH": [1.952, 1.966, 1.971], "H₂O": [2.087]}, "ωB97M-V_chemical_potential_less_that_with_no_outer_waters_kJ_per_mol": -6.6}]}, {"species": "Cl⁻", "spin": "singlet", "ωB97M-V_most_negative_donor's_charge_e": -1.0, "ωB97M-V_levels_eV": {"highest filled": -8.9, "lowest empty": 2.17}, "ωB97M-V_dipole_D": 0.0, "ωB97M-V_SMD_solvation_energy_kJ_per_mol": -269.7, "B3LYP-D4_zero_point_energy_kJ_per_mol": 0.0, "symmetry_number": 1, "its_clusters_with_outer_waters": [{"hydrogen_bonds_given_to_the_outer_waters": 0, "hydrogen_bonds_taken_from_them": 4, "ωB97M-V_charge_on_them_e": -0.25, "ωB97M-V_chemical_potential_less_that_with_no_outer_waters_kJ_per_mol": -32.2}, {"hydrogen_bonds_given_to_the_outer_waters": 0, "hydrogen_bonds_taken_from_them": 4, "ωB97M-V_charge_on_them_e": -0.27, "ωB97M-V_chemical_potential_less_that_with_no_outer_waters_kJ_per_mol": -30.5}, {"hydrogen_bonds_given_to_the_outer_waters": 0, "hydrogen_bonds_taken_from_them": 4, "ωB97M-V_charge_on_them_e": -0.26, "ωB97M-V_chemical_potential_less_that_with_no_outer_waters_kJ_per_mol": -31.9}]}, {"species": "[MoOCl(OH)₂(H₂O)₂]", "spin": "doublet", "spins_tried": ["doublet"], "ωB97M-V_⟨S²⟩": 0.756, "coordination_number": 6, "shape": "distorted octahedral", "opposite_each_other": ["Cl and OH", "H₂O and O", "H₂O and OH"], "bonds_to_the_centre": [{"donor": "Cl", "B3LYP-D4_lengths_Å": [2.431], "ωB97M-V_bond_orders": [0.56]}, {"donor": "O", "B3LYP-D4_lengths_Å": [1.683], "ωB97M-V_bond_orders": [1.89]}, {"donor": "OH", "B3LYP-D4_lengths_Å": [1.929, 1.937], "ωB97M-V_bond_orders": [0.78, 0.73]}, {"donor": "H₂O", "B3LYP-D4_lengths_Å": [2.206, 2.406], "ωB97M-V_bond_orders": [0.28, 0.17]}], "ωB97M-V_charges_e": {"Mo": 1.71, "Cl": -0.57, "H₂O, on average": 0.15, "OH, on average": -0.44, "O": -0.55}, "ωB97M-V_spin_on_the_centre": 0.98, "most_positive_proton": {"on": "O", "ωB97M-V_charge_e": 0.445, "B3LYP-D4_bond_length_Å": 0.974}, "ωB97M-V_levels_eV": {"highest filled": -9.104, "lowest empty": -0.309}, "ωB97M-V_dipole_D": 10.57, "ωB97M-V_SMD_solvation_energy_kJ_per_mol": -132.1, "B3LYP-D4_zero_point_energy_kJ_per_mol": 207.9, "symmetry_number": 0.5, "searched": {"relaxations by the learned potential": 132, "constitutions ranked by DFT": 7, "forms that DFT began to relax": 7}, "other_forms": [{"form": "[MoOCl(OH)₂(H₂O)]", "spin": "doublet", "shape": "square pyramidal", "donors": {"Cl": 1, "O": 1, "OH": 2, "H₂O": 1}, "free_energy_above_it_with_no_outer_waters_kJ_per_mol": {"ωB97M-V": 4.4, "PBE0-D3(BJ)": -1.5, "r²SCAN-D4": 4.1, "LC-ωPBE-D3(BJ)": 1.5}}], "B3LYP-D4_harmonic_wavenumbers_cm⁻¹": "21 96 111 128 145 160 176 189 221 234 243 269 283 302 333 346 387 453 557 572 619 659 750 779 979 1567 1577 3721 3748 3750 3757 3794 3829", "B3LYP-D4_atoms_Å": "Mo 0.000 0.000 0.000; Cl -1.028 1.982 -0.962; O 1.960 0.988 -0.219; O 0.005 1.549 1.841; O -1.691 -0.596 0.713; O 0.188 -0.891 -1.416; O 0.891 -1.024 1.382; H 2.612 0.800 0.479; H 1.990 1.949 -0.367; H 0.018 2.500 1.647; H 0.726 1.398 2.473; H -2.480 -0.139 0.377; H 0.317 -1.550 1.964", "its_clusters_with_outer_waters": [{"hydrogen_bonds_given_to_the_outer_waters": 5, "hydrogen_bonds_taken_from_them": 5, "ωB97M-V_charge_on_them_e": 0.17, "B3LYP-D4_bonds_to_the_centre_Å": {"Cl": [2.467], "O": [1.687], "OH": [1.938, 1.958], "H₂O": [2.147, 2.332]}, "ωB97M-V_chemical_potential_less_that_with_no_outer_waters_kJ_per_mol": -5.0}], "the_first_cluster's_B3LYP-D4_atoms_Å": "Mo 0.000 0.000 0.000; Cl -0.728 2.349 0.200; O 1.957 0.620 0.629; O -0.196 0.264 2.309; O -1.852 -0.562 0.085; O 0.348 0.064 -1.650; O 0.599 -1.797 0.496; H 2.508 0.002 1.178; H 2.590 1.147 0.050; H -0.076 1.177 2.610; H 0.421 -0.298 2.863; H -2.051 -1.484 -0.223; H 0.096 -2.314 1.174; O 3.683 2.056 -0.701; H 3.114 2.837 -0.902; H 3.949 1.650 -1.567; O 3.109 -2.579 -0.087; H 3.174 -3.546 -0.079; H 2.172 -2.369 0.175; O 4.462 0.707 -2.921; H 4.253 1.107 -3.779; H 3.851 -0.072 -2.842; O 2.735 -1.364 -2.576; H 1.897 -0.907 -2.380; H 2.945 -1.840 -1.740; O 1.789 3.999 -1.098; H 1.024 3.546 -0.690; H 1.897 4.812 -0.581; O -0.575 -3.097 2.570; H -0.792 -4.038 2.498; H -1.440 -2.617 2.633; O 5.393 1.087 1.289; H 5.583 1.750 1.970; H 4.828 1.550 0.630; O -2.828 -1.549 2.499; H -2.516 -1.047 1.709; H -2.808 -0.908 3.225; O 1.401 -1.369 3.673; H 0.922 -2.160 3.355; H 2.227 -1.313 3.146; O -2.549 -3.071 -0.811; H -2.758 -3.638 -0.053; H -1.667 -3.384 -1.131; O 3.664 -0.930 2.032; H 4.377 -0.269 1.857; H 3.726 -1.606 1.321; O 0.022 -3.525 -1.618; H 0.443 -4.373 -1.413; H 0.319 -2.914 -0.905"}], "run_times": ["a search by a learned potential (OrbMol-v2, with a cheap continuum), with single points by B3LYP-D4 in C-PCM water in PySCF, 2 runs (3 to 14 atoms): 18 to 127 s each on 8 vCPUs (AMD EPYC).", "relaxation of the likeliest forms by B3LYP-D4 in C-PCM water, in PySCF, 2 runs (13 to 14 atoms): 345 to 350 s each on 8 vCPUs (AMD EPYC).", "a search by a learned potential (OrbMol-v2, with a cheap continuum), with single points and forces by B3LYP-D4 in C-PCM water in PySCF, 2 runs (13 to 14 atoms): 182 to 196 s each on 8 vCPUs (AMD EPYC).", "relaxation of the likeliest forms by B3LYP-D4 in C-PCM water, in PySCF (3 atoms): 17 s on 4 vCPUs (AMD EPYC).", "vibrations by B3LYP-D4 in C-PCM water, in PySCF, 2 runs (3 to 11 atoms): 5 to 342 s each on 4 vCPUs (AMD EPYC).", "def2-TZVPD single points in PySCF, in four functionals in SMD water, and in ωB97M-V also in C-PCM and a vacuum, 10 runs (1 to 14 atoms): 9 to 383 s each on 4 vCPUs (AMD EPYC).", "vibrations by B3LYP-D4 in C-PCM water, in PySCF, 3 runs (10 to 14 atoms): 95 to 214 s each on 16 vCPUs (AMD EPYC).", "a search of outer waters by a learned potential (OrbMol-v2, with a cheap continuum), 8 runs (37 to 50 atoms): 419 to 1,144 s each on 32 vCPUs (AMD EPYC, Intel Xeon).", "relaxation with outer waters by B3LYP-D4 in C-PCM water, in PySCF, 13 runs (37 to 50 atoms): 310 to 1,419 s each on 16 vCPUs (AMD EPYC, Intel Xeon).", "a search of outer waters by a learned potential (OrbMol-v2, with a cheap continuum), with a closed-shell stand-in for the centre, 5 runs (47 to 50 atoms): 567 to 1,190 s each on 32 vCPUs (AMD EPYC, Intel Xeon).", "def2-TZVPD single points in PySCF, in three functionals in SMD water, 5 runs (47 to 50 atoms): 936 to 1,617 s each on 16 vCPUs (AMD EPYC, Intel Xeon).", "vibrations with outer waters by B3LYP-D4 in C-PCM water, in PySCF, 10 runs (37 to 49 atoms): 642 to 1,834 s each on 32 vCPUs (AMD EPYC, Intel Xeon).", "single point by B3LYP-D4 in C-PCM water, in PySCF (1 atoms): 11 s on 4 vCPUs (AMD EPYC).", "def2-TZVPD single points in PySCF, in three functionals in SMD water, 3 runs (37 atoms): 535 to 639 s each on 8 vCPUs (AMD EPYC, Intel Xeon)."]}